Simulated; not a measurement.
{"formula": "BiOCl", "space_group": "P4/nmm", "property": "an insulator's gap by self-consistent GW, with excitons in the screening", "method": {"name": "QSGW with the vertex, starting from the crystal as relaxed in r²SCAN+rVV10", "program": "VASP 6.6.1; our DFT code", "as_run": ["QSGW with the vertex, by VASP on top of our DFT code's G₀W₀, on the structure that r²SCAN+rVV10 relaxed in our DFT code, without spin–orbit coupling or phonons. Starting from HSE06, the levels and orbitals are iterated in both G and the screening, first plainly and then with the attraction between electrons and holes in the screening."], "by_quantity": ["band gap, least direct gap: QSGW with the vertex"], "in_general": "Quasiparticle self-consistent GW, with a vertex that adds the attraction between electrons and holes to its screening, and so removes most of plain QSGW's excess. A like method missed measured gaps by 0.3 eV on average over 101 crystals (Großmann and colleagues, 2025). Spin–orbit coupling and phonons, which both narrow gaps, are left out. Our DFT code calculates the first step and VASP the further cycles. Our own scripts extrapolate the first step in plane waves and k-points, add the cycles' change, corrected for their coarse mesh, and interpolate onto denser bands."}, "notes": ["QSGW with the vertex, by VASP on top of our DFT code's G₀W₀, on the structure that r²SCAN+rVV10 relaxed in our DFT code, without spin–orbit coupling or phonons. Starting from HSE06, the levels and orbitals are iterated in both G and the screening, first plainly and then with the attraction between electrons and holes in the screening.", "The attraction between electrons and holes makes the electrons screen more strongly, and that is what narrows the gap.", "Spin–orbit coupling on Bi can narrow the gap by tenths of an eV or more where its p or d states form a band edge, above all a degenerate one."], "structure": {"origin_choice": 2, "cell": {"a": 3.887, "c": 7.377}, "sites": [["Bi", "2c", 0.25, 0.25, 0.17], ["O", "2a", 0.75, 0.25, 0], ["Cl", "2c", 0.25, 0.25, 0.6492]], "relaxed_in": "r²SCAN+rVV10", "starting_structure": "a measured one from the Crystallography Open Database"}, "values": {"band_gap_by_QSGW_with_the_vertex_in_eV": 4.26, "least_direct_gap_by_QSGW_with_the_vertex_in_eV": 4.82}, "notes_on_the_results": {"notes": ["Band gap by QSGW with the vertex: 4.26 eV, indirect, from a point near k = (0.39, 0, 0.5) to Z. The least direct gap is 4.82 eV, at Z. Here k is in the reciprocal axes of the conventional cell.", "Between the two edge states HSE06 gives a gap of 3.60 eV, one step of GW from it gives 4.26, QSGW gives 4.66 and QSGW with the vertex gives 4.26."], "on_the_method": {"caveats": ["The vertex's step is from 8 k-points, with 18 filled bands and 69 empty ones. The numerical error is about ±0.18 eV, its largest part from the first step's extrapolations."], "uncertainty_of_the_calculation": {"band gap": "0.18 eV"}}}, "run_times": {"this_calculation": ["Our DFT code, G₀W₀@HSE06 quasiparticle energies with their ground state, 2 runs (6 atoms, 281 bands, 100 eV screening cutoff): 2.4 min (32 k-points) and 3.0 min (64 k-points) on 4 vCPUs.", "Our DFT code, G₀W₀@r²SCAN quasiparticle energies with their ground state, 3 runs (6 atoms, 4 k-points): from 8 s (281 bands, 100 eV screening cutoff) to 1.7 min (1,097 bands, 260 eV screening cutoff) on 4 vCPUs (AMD EPYC), summing to 2.3 min.", "Our DFT code, G₀W₀@r²SCAN quasiparticle energies with their ground state (6 atoms, 4 k-points, 2,060 bands, 400 eV screening cutoff): 2.9 min on 16 vCPUs (AMD EPYC).", "Our DFT code, r²SCAN+rVV10 single point with band energies (6 atoms, 72 k-points, bands at 11 k-points): 4 s on 4 vCPUs (AMD EPYC)."]}}